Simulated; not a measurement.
{"formula": "Y3Fe2B2N3", "space_group": "I4/mmm", "property": "relaxed structure and formation energy", "method": {"name": "r²SCAN", "program": "dft", "known_error": "On magnetic metals in our tests, it missed measured formation enthalpies by 0.08 eV per atom and volumes by 2% on average. Its competing phases and elements may have used any of our builds. Put on one zero, their energies agreed within 0.13 meV per atom in nine of ten, but about one magnetic run in fifty ended in another state."}, "notes": ["A learned potential took the relaxation's first steps, and DFT finished it. No distortion of lower symmetry was looked for, except any that an order of spins or orbitals brings, so the crystal may be unstable against one.", "The hull is built from a list of measured and predicted phases of these elements, in the same method. Most of those were relaxed by a learned potential and then loosely by DFT, which in a few left the potential's cell as it was.", "In our tests the cohesive energies of 22 transition metals missed by 0.4 eV per atom on average, and a compound carries its elements' errors in proportion.", "The states at the Fermi level are averaged over about 0.1 eV.", "A label such as Y1 counts that element's sites, in the structure's order.", "Our list of phases has no other structure of this formula, so none was compared.", "r²SCAN can give a metal moments that are too large, or that the real one lacks, and can choose the wrong order."], "caution": "Some of these results are doubtful; see the notes after them.", "structure": {"cell": {"a": 3.441, "c": 20.58}, "sites": [["Y", "2a", 0, 0, 0], ["Y", "4e", 0, 0, 0.3779], ["Fe", "4d", 0, 0.5, 0.25], ["B", "4e", 0, 0, 0.1852], ["N", "2b", 0, 0, 0.5], ["N", "4e", 0, 0, 0.114]], "relaxed_in": "r²SCAN", "before_relaxation": {"source": "a calculated one from the Alexandria database", "space_group": "I4/mmm", "cell": {"a": 3.461, "c": 20.473}, "sites": [["Y", "2a", 0, 0, 0], ["Y", "4e", 0, 0, 0.3779], ["Fe", "4d", 0, 0.5, 0.25], ["B", "4e", 0, 0, 0.188], ["N", "2b", 0, 0, 0.5], ["N", "4e", 0, 0, 0.1152]]}}, "values": {"formation_energy_eV_per_atom": -1.264, "energy_above_hull_meV_per_atom": 29, "cohesive_energy_eV_per_atom": 6.11, "band_gap_eV": 0.0, "states_at_fermi_level_per_eV_per_atom": 0.28, "unenhanced_sommerfeld_coefficient_mJ_per_K2_per_mol_of_atoms": 0.67, "density_g_per_cm3": 6.02, "volume_Å3_per_atom": 12.18, "magnetic_order": "ferromagnetic", "kind_of_order_is_decided_in_this_method": false, "net_moment_μB_per_formula_unit": 3.22, "dimensions_of_bonding": 3, "is_polar": false, "nearest_neighbours_Å": {"B–N": 1.47, "Fe–B": 2.18, "Y–N": 2.35}, "neighbours": {"Y1": "6 N (2 at 2.35 and 4 at 2.43 Å) and 12 Y (4 at 3.44 and 8 at 3.50 Å) [YN₆ octahedron]", "Y2": "5 N (4 at 2.44 and 1 at 2.51 Å), 4 B at 2.76 Å, 4 Fe at 3.14 Å and 8 Y (4 at 3.44 and 4 at 3.50 Å)", "Fe": "4 B at 2.18 Å, 4 Fe at 2.43 Å and 4 Y at 3.14 Å [FeB₄ tetrahedron, angles 104 to 112°]", "B": "1 N at 1.47 Å, 4 Fe at 2.18 Å and 4 Y at 2.76 Å", "N1": "6 Y (4 at 2.43 and 2 at 2.51 Å)", "N2": "1 B at 1.47 Å and 5 Y (1 at 2.35 and 4 at 2.44 Å)"}, "lowest_mixture_of_other_formulas": [{"formula": "YN", "space_group": "Fm-3m", "share_of_atoms": 0.556, "formation_energy_eV_per_atom": -1.959, "structure_is_from": "the Materials Project"}, {"formula": "Fe2B", "space_group": "I4/mcm", "share_of_atoms": 0.267, "formation_energy_eV_per_atom": -0.243, "structure_is_from": "the Materials Project"}, {"formula": "YFeB4", "space_group": "Pbam", "share_of_atoms": 0.133, "formation_energy_eV_per_atom": -0.586, "structure_is_from": "the Materials Project"}, {"formula": "BN", "space_group": "P6_3/mmc", "share_of_atoms": 0.044, "formation_energy_eV_per_atom": -1.379, "structure_is_from": "the Materials Project"}], "energy_above_that_mixture_meV_per_atom": 29}, "notes_on_the_results": {"notes": ["Through its 6 N, Y1 shares edges with 12 Y, and corners with 4 Y (Y–N–Y 180°). Through its 5 N, Y2 shares edges with 8 Y, and corners with 5 Y (Y–N–Y 172 to 180°). That count leaves out Fe and B.", "The formation energy is relative to hcp Y (ferromagnetic in r²SCAN, unlike the real metal; the moments lower that metal by about 40 meV per Y atom), ferromagnetic bcc Fe, α-rhombohedral B and N₂ molecules.", "The magnetic order is undecided, since the lowest states are too close to rank with confidence.", "Its electrons could fill whole bands, but these overlap the next by at least 1.90 eV."]}, "run_times": {"relaxation_and_ground_state": ["The learned potential PET-OMat, first guess at the structure, which DFT may not use (10 atoms): 11 s on 4 vCPUs (AMD EPYC).", "r²SCAN single point, 11 runs: from 7 s (10 atoms, 256 k-points, light settings) to 32 s (20 atoms, 128 k-points, spin-polarised, light settings) on 4 vCPUs (AMD EPYC), summing to 3.3 min.", "r²SCAN single point, 10 runs (spin-polarised): from 10 s (20 atoms, 128 k-points, light settings) to 29 s (20 atoms, 400 k-points) on 16 vCPUs (AMD EPYC), summing to 2.7 min.", "r²SCAN relaxation, 2 runs (spin-polarised): 14 s (10 atoms, 324 k-points, 8 steps) and 23 s (20 atoms, 192 k-points, 6 steps) on 16 vCPUs (AMD EPYC).", "r²SCAN single point with band energies (10 atoms, 784 k-points, bands at 198 k-points, spin-polarised): 18 s on 16 vCPUs (AMD EPYC).", "Together these used 72 vCPU-minutes."]}}